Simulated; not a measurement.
{"formula": "Li4CrTi3S8", "space_group": "Cm", "property": "magnetic ground state among collinear orders", "method": {"name": "r²SCAN", "program": "dft", "known_error": "On insulators without a U in our tests, it told rightly whether a magnet has a net moment or is an antiferromagnet in 124 of 135, missed measured ordered moments by 0.4 μB on average, and gave an order to 9 of 22 that really have none. Its competing phases and elements may have used any of our builds. Put on one zero, their energies agreed within 0.13 meV per atom in nine of ten, but about one magnetic run in fifty ended in another state."}, "notes": ["The moments are spins alone, and a site's is that within a sphere whose radius is about 0.4 of its atom's shortest bond.", "A label such as Ti1 counts that element's sites, in the structure's order."], "caution": "Some of these results are doubtful; see the notes after them.", "values": {"magnetic_order": "antiferromagnetic", "kind_of_order_is_decided_in_this_method": true, "net_moment_μB_per_formula_unit": 0.0, "site_moments_μB": {"Cr": [2.7, -2.7], "Ti1": [0.69, -0.69], "Ti2": [0.7, -0.7]}, "list_of_orders": [{"order": "spins opposed in all of the Cr–Ti pairs at 3.54 Å and none at 6.35 Å", "energy_meV_per_magnetic_atom": -5.3}, {"order": "Cr opposed to Ti (spins opposed in all of the Cr–Ti pairs at 3.54 Å and all at 6.35 Å)", "energy_meV_per_magnetic_atom": -3.8}, {"order": "spins opposed in none of the Cr–Ti pairs at 3.54 Å and all at 6.35 Å", "energy_meV_per_magnetic_atom": -2.3}, {"order": "parallel spins", "energy_meV_per_magnetic_atom": 0}, {"order": "the ground state's order (spins opposed in 2/3 of the Cr–Ti pairs at 3.54 Å and 1/3 at 6.35 Å)", "energy_meV_per_magnetic_atom": 12.6}]}, "structure": {"cell": {"a": 12.137, "b": 7.008, "c": 7.302, "beta": 123.7}, "sites": [["Li", "2a", 0, 0, 0], ["Li", "2a", 0.4832, 0, 0.979], ["Li", "4b", 0.2336, 0.2322, 0.0003], ["Cr", "2a", 0.9883, 0, 0.4933], ["Ti", "2a", 0.499, 0, 0.4952], ["Ti", "4b", 0.2309, 0.271, 0.4956], ["S", "2a", 0.2272, 0, 0.7205], ["S", "2a", 0.2471, 0, 0.2767], ["S", "2a", 0.7384, 0, 0.7508], ["S", "2a", 0.745, 0, 0.2574], ["S", "4b", 0.4812, 0.2559, 0.7209], ["S", "4b", 0.4903, 0.2535, 0.2573]], "relaxed_in": "r²SCAN", "starting_structure": "a calculated one, made by putting other elements into a structure from the Materials Project or the Crystallography Open Database and relaxing it with the learned potential PET-OMat"}, "ground_state": {"method": "r²SCAN", "program": "dft", "energy_above_hull_meV_per_atom": 18}, "notes_on_the_results": {"notes": ["By their coarse meshes of k-points, the list's energies can be several meV off.", "The crystal's structure is within 0.1 Å of space group R3m.", "The crystal's relaxation began in space group R-3m with 16 atoms in the primitive cell, and didn't keep that symmetry.", "Spins are parallel out to 3.24 Å, and opposed in all of the Cr–Ti2 pairs at 3.50 Å and in all of the Cr–Ti1 pairs at 3.51 Å.", "This is the lowest state found from 11 collinear starts. The list's distances and energies, per Cr or Ti atom, are from rougher runs with fewer k-points, on the structure to which parallel spins first relaxed. With the two compared states relaxed and with the full k-points, this state lies 21 meV per Cr or Ti atom below parallel spins. The order that is lowest in the list was relaxed too, and ended clearly higher. The list leaves out further states, from +12.0 up.", "This order ends lower than in the list, after a relaxation that strains the crystal by up to 1.0% and shifts atoms by up to 0.17 Å.", "Parallel spins gain 14.3 meV per Cr or Ti atom on leaving the crystal's symmetry, under which the electrons share a degenerate level's orbitals equally. That comes from filling some of those orbitals rather than others, together with the distortion, and mostly from the filling if the atoms hardly move. The comparison of the orders allows for it.", "Calculated moments can open a gap as narrow as this crystal's in one that is really a metal, as r²SCAN's do in TaSe₂, though a real gap may also be wider."]}}